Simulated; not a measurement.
{"series": "Core levels of the products of the adsorption of the compounds MMe3 on bare 4H-SiC(11-20)", "what_changes": "the central atom M", "about": "These values are gathered from the members' own records, and the series may have further members that aren't given here. A pair of members is compared in the methods that have both. The methods disagree on it if two put it in opposite orders, each by more than any stated margin, and it's otherwise too close to tell if one is within that margin. Signs are counted likewise. A percentage is null where the mean size is within the margin. Agreement between methods doesn't show that they're right.", "quantities": [{"quantity": "shift of the named atom's line from the free molecule's, in eV", "methods_and_checks": ["Plane-wave PAW DFT in VASP 6.6.1, as the difference of total energies with and without a core hole, corrected on a surface for the hole's periodic images. Each functional takes the same structure, which r²SCAN+rVV10 in our DFT code relaxed, mostly from a learned potential's proposal. Each element's binding energies are tied to one measured line, so the functionals' agreement on their size shows little, and it's their changes between members that test them. The runs have a frozen core, and on our test molecules r²SCAN's 2p shifts of Al, Si, P and S were on average 6 to 7% larger than all-electron PySCF's, by up to 0.6 eV, and some metals' were off by as large a share or more. A small shift whose initial- and final-state parts nearly cancel can be off by a larger one. A member with unlike atoms of an element gives the sort that its note names. Unless the quantity names an element, that atom can be of another element from one member to the next, as the one that binds comes first. Outside metals each face has its own zero, its vacuum level, so a change of binding energy between faces includes that of their potentials, and spectra wouldn't show it as it stands. Members can differ in their site and coverage, and their own records have the known errors."], "members": [{"member": "GaMe3", "note": "2p3/2 of Ga in C2H6Ga, bonded to 2 C, and to C of the surface; counted from free GaMe3's Ga bonded to 3 C; its sort is unchecked against measurements", "r²SCAN": -0.5, "HSE06": -0.47, "PBEsol": -0.58}, {"member": "InMe3", "note": "3d5/2 of In in CH3In, bonded to C, and to C and Si of the surface; counted from free InMe3's In bonded to 3 C; its sort is unchecked against measurements", "r²SCAN": -0.99, "HSE06": -1.0, "PBEsol": -1.04}], "agreement": {"margin": 0.1, "all methods": {"on_each_member's_sign": {"agree": 2, "disagree": 0}, "on_each_pair's_order": {"agree": 1, "disagree": 0}}, "HSE06 against r²SCAN": {"on_each_member's_sign": {"agree": 2, "disagree": 0}, "on_each_pair's_order": {"agree": 1, "disagree": 0}, "mean_difference": 0.01, "mean_absolute_difference_as_percent_of_the_mean_size": 2.7, "mean_absolute_difference_in_changes_between_members_as_percent_of_their_mean_size": 8.2}, "PBEsol against r²SCAN": {"on_each_member's_sign": {"agree": 2, "disagree": 0}, "on_each_pair's_order": {"agree": 1, "disagree": 0}, "mean_difference": -0.065, "mean_absolute_difference_as_percent_of_the_mean_size": 8.7, "mean_absolute_difference_in_changes_between_members_as_percent_of_their_mean_size": 6.1}}}, {"quantity": "C 1s binding energy from the clean face's vacuum level, in eV", "methods_and_checks": ["Plane-wave PAW DFT in VASP 6.6.1, as the difference of total energies with and without a core hole, corrected on a surface for the hole's periodic images. Each functional takes the same structure, which r²SCAN+rVV10 in our DFT code relaxed, mostly from a learned potential's proposal. Each element's binding energies are tied to one measured line, so the functionals' agreement on their size shows little, and it's their changes between members that test them. The runs have a frozen core, and on our test molecules r²SCAN's 2p shifts of Al, Si, P and S were on average 6 to 7% larger than all-electron PySCF's, by up to 0.6 eV, and some metals' were off by as large a share or more. A small shift whose initial- and final-state parts nearly cancel can be off by a larger one. A member with unlike atoms of an element gives the sort that its note names. Unless the quantity names an element, that atom can be of another element from one member to the next, as the one that binds comes first. Outside metals each face has its own zero, its vacuum level, so a change of binding energy between faces includes that of their potentials, and spectra wouldn't show it as it stands. Members can differ in their site and coverage, and their own records have the known errors."], "members": [{"member": "GaMe3", "note": "1s of C in CH3, bonded to 3 H, and to Si of the surface; its sort is unchecked against measurements", "r²SCAN": 288.71, "HSE06": 288.71, "PBEsol": 288.77}, {"member": "InMe3", "note": "1s of C in CH3, bonded to 3 H, and to Si of the surface; its sort is unchecked against measurements", "r²SCAN": 288.7, "HSE06": 288.7, "PBEsol": 288.76}], "agreement": {"margin": 0.1, "all methods": {"on_each_member's_sign": {"agree": 2, "disagree": 0}, "on_each_pair's_order": {"agree": 0, "disagree": 0, "too_close_to_tell": 1}}, "HSE06 against r²SCAN": {"on_each_member's_sign": {"agree": 2, "disagree": 0}, "on_each_pair's_order": {"agree": 0, "disagree": 0, "too_close_to_tell": 1}, "mean_difference": 0.0, "mean_absolute_difference_as_percent_of_the_mean_size": 0.0, "mean_absolute_difference_in_changes_between_members_as_percent_of_their_mean_size": null}, "PBEsol against r²SCAN": {"on_each_member's_sign": {"agree": 2, "disagree": 0}, "on_each_pair's_order": {"agree": 0, "disagree": 0, "too_close_to_tell": 1}, "mean_difference": 0.06, "mean_absolute_difference_as_percent_of_the_mean_size": 0.0, "mean_absolute_difference_in_changes_between_members_as_percent_of_their_mean_size": null}}}, {"quantity": "shift from the substrate's own line, of a surface atom that the species has changed, in eV", "methods_and_checks": ["Plane-wave PAW DFT in VASP 6.6.1, as the difference of total energies with and without a core hole, corrected on a surface for the hole's periodic images. Each functional takes the same structure, which r²SCAN+rVV10 in our DFT code relaxed, mostly from a learned potential's proposal. Each element's binding energies are tied to one measured line, so the functionals' agreement on their size shows little, and it's their changes between members that test them. The runs have a frozen core, and on our test molecules r²SCAN's 2p shifts of Al, Si, P and S were on average 6 to 7% larger than all-electron PySCF's, by up to 0.6 eV, and some metals' were off by as large a share or more. A small shift whose initial- and final-state parts nearly cancel can be off by a larger one. A member with unlike atoms of an element gives the sort that its note names. Unless the quantity names an element, that atom can be of another element from one member to the next, as the one that binds comes first. Outside metals each face has its own zero, its vacuum level, so a change of binding energy between faces includes that of their potentials, and spectra wouldn't show it as it stands. Members can differ in their site and coverage, and their own records have the known errors."], "members": [{"member": "GaMe3", "note": "2p3/2 of surface Si bonded to 3 C, and to C of the species; its sort is unchecked against measurements", "r²SCAN": -0.39, "HSE06": -0.4, "PBEsol": -0.38}, {"member": "InMe3", "note": "2p3/2 of surface Si bonded to 3 C, and to C of the species; its sort is unchecked against measurements", "r²SCAN": -0.51, "HSE06": -0.53, "PBEsol": -0.49}], "agreement": {"margin": 0.1, "all methods": {"on_each_member's_sign": {"agree": 2, "disagree": 0}, "on_each_pair's_order": {"agree": 1, "disagree": 0}}, "HSE06 against r²SCAN": {"on_each_member's_sign": {"agree": 2, "disagree": 0}, "on_each_pair's_order": {"agree": 1, "disagree": 0}, "mean_difference": -0.015, "mean_absolute_difference_as_percent_of_the_mean_size": 3.3, "mean_absolute_difference_in_changes_between_members_as_percent_of_their_mean_size": 8.3}, "PBEsol against r²SCAN": {"on_each_member's_sign": {"agree": 2, "disagree": 0}, "on_each_pair's_order": {"agree": 1, "disagree": 0}, "mean_difference": 0.015, "mean_absolute_difference_as_percent_of_the_mean_size": 3.3, "mean_absolute_difference_in_changes_between_members_as_percent_of_their_mean_size": 8.3}}}]}